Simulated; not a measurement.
{"property": "migration barrier of a dopant or an impurity", "host": "Sc2O3", "host_structure": "bixbyite", "guest": "Co", "defect": "interstitial Co", "charge": 1, "unpaired_electrons": 2, "choice_of_charge": "A rough first look in r²SCAN tried the charges +3, +2, +1 and 0. This one was taken as the lowest of those over part of the gap. It needn't be the stable one at a given Fermi level.", "definition": "The highest point of the lowest path that was found on which the guest can travel without end in at least one direction, counted from the defect's lowest form (a form is a relaxed local minimum), at a fixed charge and spin. As for diffusion in equilibrium, the path needn't pass through that form, though a guest that starts there has to get out of it first. The guest may take a host atom's site while that atom stays beside it (within 3.3 Å for the lowest form, unless the path has a lower one, and about 4.7 Å on the way, or 0.3 Å more in the larger cell). It leaves out the energy to form the defect, and any trapping at others.", "method": "Plane-wave PAW DFT in our DFT code, on the host's r²SCAN lattice, with the supercell fixed and all atoms free. Forms were relaxed from many starts and joined by climbing-image elastic bands, in r²SCAN at 420 eV, in 80 sites with one mean-value k-point. The search then went on from its low forms and hops in 320 sites with the Γ point. In all it took 87 relaxations and 36 bands in r²SCAN. r²SCAN's barrier is from single points on the deciding structures, at 520 eV with one mean-value k-point. HSE06's adds to each of those the change from r²SCAN to HSE06 in the 80-site cell, where both relaxed the forms and the bands. HSE06 had no search of its own. The number of unpaired electrons was held, and a path on which it changes could be lower. A charged cell has a uniform background, and no correction, which would nearly cancel in a barrier. There is no zero-point, thermal, spin–orbit or added dispersion term.", "known_errors": "Against measured barriers of interstitials, r²SCAN missed 13 in covalent semiconductors, mostly silicon, by 0.11 eV on average (at worst 0.75 too low); 5 of H, Li and He in TiO₂, SnO₂ and In₂O₃ by 0.42 eV on average (at worst 1.15 too low); and 10 loosely measured ones, most in nitrides, by 0.43 eV on average (at worst 1.15 too low). HSE06 did about as well. None was of a halogen or in HfO₂, ZrO₂ or Al₂O₃, and a measured barrier can include trapping or be along a harder direction. The search can miss a lower form or path. A second one, with other random starts and twice the effort, moved 3 of 97 barriers by over 0.1 eV. VASP, on the same structures, came within 0.02 eV of 18 r²SCAN barriers of closed-shell defects in hosts with a gap, on average, and 0.11 at worst.", "migration_barrier_eV": {"r2SCAN": 1.47, "HSE06": 1.51}, "r2SCAN_barrier_is_for_travel": "in all three dimensions", "directions": {"about": "These are r²SCAN's as relaxed, and those by extent count from form A. Directions and planes are in the conventional cell, and stand for their equivalents, which together may span more dimensions than one path does. All but the lowest had a lighter search, and so are upper bounds.", "r2SCAN_barriers_by_extent_of_travel_eV": {"in all three dimensions": 1.47}}, "path": {"about": "Structures and energies here are r²SCAN's as relaxed, before the final single points, and energies count from form A. A letter stands for all of a form's copies by symmetry, and a hop may be taken either way. Up to five of the lowest forms are listed, with those on the path. Other atoms than those named may lie well off their sites.", "forms": {"A": {"r2SCAN_energy_eV": 0.0, "is": "Co between the sites. Nearest to the guest are 6 O at 2.14 to 2.15 Å and at least 6 Sc at 2.60 Å."}, "B": {"r2SCAN_energy_eV": 0.18, "is": "Co between the sites. Nearest to the guest are 6 O at 2.15 to 2.21 Å and 4 Sc at 2.43 to 2.50 Å."}, "C": {"r2SCAN_energy_eV": 0.95, "is": "Co between the sites. Nearest to the guest are 4 O at 1.96 to 2.07 Å, 1 Sc at 2.37 Å and 2 O at 2.39 Å."}, "D": {"r2SCAN_energy_eV": 1.63, "is": "Co 0.9 Å from a site of Sc, with a displaced Sc atom 2.4 Å from it. Nearest to the guest are 3 O at 1.95 Å and 1 Sc at 2.43 Å."}}, "hops": [{"hop": 1, "between": ["C", "B"], "largest_moves": "Co by 2.1 Å", "r2SCAN_energies_along_it_eV": [0.95, 1.07, 1.47, 0.93, 0.43, 0.18], "is_the_highest": true, "its_moments_or_occupations_change_on_the_way": true}], "a_sequence_of_hops_that_repeats": [1, 1], "at_the_highest_saddle": "Nearest to the guest are 3 O at 1.82 to 1.99 Å.", "r2SCAN_top_of_the_lowest_path_found_that_passes_through_A_as_relaxed_eV": 1.72}, "r2SCAN_as_relaxed_by_sites_in_the_supercell_eV": {"80": 1.5, "320": 1.47, "80, for the larger cell's form and saddle": 1.51}, "structures": {"about": "The cells are the host's r²SCAN ones. The atoms are those within 4.5 Å of the guest, in Å from it, as r²SCAN relaxed them. The saddle needn't lie beside the lowest form.", "space_group": "Ia-3 (206)", "conventional_cell_ang": [[9.835, 0.0, 0.0], [0.0, 9.835, 0.0], [0.0, 0.0, 9.835]], "supercell_ang": [[-9.835, 9.835, 9.835], [9.835, -9.835, 9.835], [9.835, 9.835, -9.835]], "lowest_form": ["Co 0.00 0.00 0.00", "O 1.47 1.16 1.04", "O -1.04 1.47 -1.16", "O 1.16 -1.04 -1.47", "O -1.47 -1.16 -1.04", "O 1.04 -1.47 1.16", "O -1.16 1.04 1.47", "Sc -0.35 0.00 -2.58", "Sc 0.00 2.58 0.35", "Sc -2.58 0.35 0.00", "Sc 0.35 0.00 2.58", "Sc 0.00 -2.58 -0.35", "Sc 2.58 -0.35 0.00", "O 1.17 1.07 -3.42", "O 1.07 3.42 -1.17", "O 3.42 1.17 -1.07", "O -1.17 -1.07 3.42", "O -1.07 -3.42 1.17", "O -3.42 -1.17 1.07", "O -3.77 1.08 -1.53", "O 1.08 1.53 3.77", "O 1.53 -3.77 -1.08", "O 3.76 -1.08 1.54", "O -1.08 -1.54 -3.76", "O -1.54 3.76 1.08", "Sc 2.46 2.46 -2.46", "Sc 2.46 2.47 2.46", "Sc 2.47 -2.46 -2.46", "Sc -2.46 2.47 -2.47", "Sc 2.46 -2.47 2.47", "Sc -2.46 -2.46 2.46", "Sc -2.47 2.46 2.47", "Sc -2.47 -2.47 -2.46", "O 1.17 3.87 1.52", "O -1.52 1.17 -3.87", "O 3.87 -1.52 -1.17", "O -3.87 1.52 1.17", "O 1.52 -1.17 3.87", "O -1.17 -3.87 -1.52"], "highest_saddle": ["Co 0.00 0.00 0.00", "O -1.56 0.39 -0.84", "O 0.82 0.28 1.67", "O 0.81 -1.81 -0.21", "Sc -0.67 2.07 0.93", "Sc -0.61 -1.28 -1.97", "Sc 2.44 -0.80 0.74", "Sc -2.66 -0.75 0.68", "O 0.82 2.68 -0.50", "O 0.39 0.36 -2.80", "O -1.94 0.80 1.99", "O -1.92 -2.30 -0.63", "O 3.02 0.77 -0.56", "O -1.48 -1.91 2.09", "Sc -0.55 -0.41 3.19", "Sc 1.91 1.68 -2.05", "Sc -0.54 -3.23 0.71", "O -1.88 3.15 -0.24", "Sc -3.05 1.73 -1.43", "O 0.47 3.06 2.21", "Sc 1.98 1.70 2.84", "O 0.84 -2.34 -2.96", "Sc 1.95 -3.23 -1.40", "O 3.49 -1.94 -0.67", "O 3.50 0.41 2.12", "O -4.18 0.33 -0.23", "Sc -0.53 3.82 -1.75", "O -1.88 -1.91 -3.39", "O 3.04 -2.31 2.02", "O -1.93 2.65 -2.92", "O 0.86 0.77 4.33", "O 3.08 0.31 -3.25"]}, "warnings_in_any_run_including_those_set_aside": {"cutoff_below_recommended": "The cutoff of 420 eV is below the recommended 500 eV.", "changed_orbitals": "An atom's p, d or f electrons moved to other orbitals or atoms between two SCF runs.", "changed_spin": "The magnetic moment of an atom or the cell changed by 0.8 Bohr magnetons between two SCF runs.", "neb_electronic_states": "The barrier may be based on energies from two different electronic states.", "band_order_not_read": "Two electronic states cross at the path's highest point.", "neb_end_point": "The first end point is at least 0.675 eV higher than another geometry on the same side of the energy maximum, so the barrier from this end point is underestimated."}, "run_times": ["a first look at one charge, with several r²SCAN relaxations side by side, in our DFT code (81 atoms): 587 s on 16 vCPUs (AMD EPYC).", "a stretch of the search, which is many r²SCAN relaxations and elastic bands, in our DFT code, 2 runs (81 atoms): 5,704 to 8,343 s each on 16 vCPUs (AMD EPYC).", "r²SCAN single point, in our DFT code, 4 runs (81 atoms): 12 to 122 s each on 16 vCPUs (AMD EPYC, Intel Xeon).", "a stretch of the search, which is many r²SCAN relaxations and elastic bands, in our DFT code (321 atoms): 3,708 s on 32 vCPUs (AMD EPYC).", "r²SCAN single point, at the higher cutoff and on the finer mesh, in our DFT code, 3 runs (321 atoms): 274 to 537 s each on 16 vCPUs (AMD EPYC).", "relaxations in r²SCAN and then in HSE06, in our DFT code, 2 runs (81 atoms): 182 to 194 s each on 16 vCPUs (AMD EPYC).", "elastic bands in r²SCAN and then in HSE06, with their ends' relaxations, in our DFT code (81 atoms): 1,023 s on 16 vCPUs (AMD EPYC).", "HSE06 single point, in our DFT code (81 atoms): 184 s on 16 vCPUs (AMD EPYC)."]}